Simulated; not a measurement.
{"formula": "V3Te2", "space_group": "I4/mmm", "property": "magnetic moments under pressure", "method": {"name": "r²SCAN+rVV10, from cells of slightly less and more volume with the shape and atoms relaxed, at 0 K", "program": "dft", "known_error": "In our tests of r²SCAN on three strongly magnetic metals, the net moment's fall with pressure was within 12% of the measured one in two of them, but three times too small in YFe₂, and in 29 crystals whose d ln m/d ln V was 1 or more, another meta-GGA found no magnetic order in half, and typically differed by a factor of two in the rest."}, "notes": ["Its molecules, chains or layers are only weakly bound to one another, so the modulus, and any slope per GPa, is rough.", "The values leave out spin–orbit coupling.", "The remaining notes are on the crystal's structure and ground state.", "r²SCAN+rVV10 can give a metal moments that are too large, or that the real one lacks, and can choose the wrong order."], "caution": "Some of these results are doubtful; see the notes after them.", "structure": {"cell": {"a": 3.329, "c": 17.889}, "sites": [["V", "2a", 0, 0, 0], ["V", "4e", 0, 0, 0.4266], ["Te", "4e", 0, 0, 0.1562]], "relaxed_in": "r²SCAN+rVV10", "starting_structure": "a calculated one from the Open Quantum Materials Database"}, "values": {"log_moment_slope_with_log_volume": 2.33, "hydrostatic_bulk_modulus_GPa": 40.7}, "ground_state": {"method": "r²SCAN+rVV10", "program": "dft", "energy_above_hull_meV_per_atom": 247, "magnetic_order": "ferrimagnetic"}, "notes_on_the_results": {"notes": ["With 2% less and more volume (steps of 0.02 in ln V), and the shape and atoms relaxed, in the same magnetic order, the pressure changes by +0.89 and −0.74 GPa, which is a bulk modulus of 40.7 GPa. Each 1% of volume changes a by 0.20% and c by 0.59%.", "The integral of the spin density's size, which is 0.84 μB per atom, changes by −5.01% when squeezed and by +4.33% when stretched, so d ln m/d ln V is 2.33. The net moment changes by −0.020 and +0.012 μB per formula unit.", "Its elastic constants didn't settle whether the structure is mechanically stable, and these results are for it with its symmetry kept."]}, "run_times": {"this_property": ["r²SCAN+rVV10 relaxation in a fixed cell, 8 runs (10 atoms, 448 k-points, spin-polarised): from 34 s (2 steps) to 3.9 min (4 steps) on 16 vCPUs (AMD EPYC), summing to 9.4 min."]}}